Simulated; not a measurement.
{"formula": "MgIn2N2", "space_group": "R-3m", "property": "phonon spectrum", "method": {"name": "harmonic phonons by finite displacements in r²SCAN", "program": "The DFT code for the forces and phonopy 4.13 for the interpolation, with our own scripts for the force constants and sums", "known_error": "In our tests of r²SCAN on insulators without moments, the highest optical frequency at Γ, without any longitudinal shift, was typically 1.3% from the measured one (91 crystals) and the entropy at 298 K 1.2% (62), with nine in ten within about 6 and 4%, but one soft polar mode was 30% too low."}, "notes": ["The force constants are from frozen waves at 8 distinct wavevectors, on a superlattice that is at least 13 Å across.", "The LO–TO splitting is from Born charges and ε∞ found by perturbation theory with r²SCAN.", "The optical frequencies at Γ are without the shift of the longitudinal modes.", "The sums over the modes are given whether or not the crystal survives to each temperature, and leave out anharmonicity and thermal expansion.", "An instability between the calculated wavevectors could be missed, as could a weak one to a uniform strain.", "The Debye temperature is that of a Debye spectrum with the same mean frequency, and can lie far from the usual one, which rests on the sound waves.", "The dispersion's lines are in the reciprocal axes of the conventional cell, and run from Γ up to the wave that doubles the primitive cell. A point with * is interpolated, which is least sure for the lowest branches, and can make a real mode imaginary. At ζ = 0 the longitudinal modes have their shift for that direction.", "Wavevectors q are in the reciprocal axes of the conventional cell."], "values": {"has_imaginary_modes": false, "highest_frequency_cm-1": 570, "optical_frequencies_at_gamma_cm-1": [78, 78, 175, 175, 191, 351, 374, 374, 377, 390, 390, 539], "highest_longitudinal_frequency_at_gamma_cm-1": 547, "frequencies_at_zone_boundary_cm-1": {"q = (0, 0, 3/2)": [43, 43, 66, 66, 120, 138, 175, 175, 375, 376, 376, 388, 388, 537, 546], "q = (0, 1/2, 1)": [95, 107, 114, 158, 183, 193, 201, 278, 296, 393, 405, 432, 445, 528, 562], "q = (1/2, 0, 1/2)": [109, 112, 121, 160, 170, 173, 201, 280, 308, 392, 403, 433, 454, 544, 548]}, "dispersion_cm-1": {"(ζ, 0, 0)": {"ζ = 0": [0, 0, 0, 78, 78, 175, 182, 191, 351, 374, 377, 390, 390, 539, 547], "ζ = 3/8*": [100, 107, 111, 151, 166, 175, 197, 275, 301, 387, 399, 431, 463, 528, 562], "ζ = 3/4": [86, 93, 96, 128, 147, 163, 188, 244, 307, 392, 398, 416, 446, 528, 551], "ζ = 9/8*": [55, 74, 81, 92, 105, 162, 178, 201, 349, 380, 398, 399, 425, 514, 547], "ζ = 3/2": [95, 107, 114, 158, 183, 193, 201, 278, 296, 393, 405, 432, 445, 528, 562]}, "(ζ, ζ, 0)": {"ζ = 0": [0, 0, 0, 78, 78, 175, 182, 191, 351, 374, 377, 390, 390, 539, 547], "ζ = 1/6*": [85, 101, 111, 134, 148, 169, 202, 253, 298, 377, 419, 436, 473, 499, 563], "ζ = 1/4": [106, 130, 135, 151, 162, 173, 229, 272, 283, 390, 441, 460, 484, 511, 549], "ζ = 1/3*": [104, 141, 152, 158, 158, 177, 258, 261, 279, 406, 410, 486, 510, 524, 530], "ζ = 1/2": [95, 107, 114, 158, 183, 193, 201, 278, 296, 393, 405, 432, 445, 528, 562]}, "(0, 0, ζ)": {"ζ = 0": [0, 0, 0, 78, 78, 175, 175, 191, 371, 374, 374, 390, 390, 523, 539], "ζ = 3/8*": [14, 14, 35, 77, 77, 175, 175, 186, 371, 374, 374, 390, 390, 524, 540], "ζ = 3/4*": [28, 28, 68, 74, 74, 174, 175, 175, 373, 375, 375, 389, 389, 529, 543], "ζ = 9/8*": [39, 39, 69, 69, 99, 155, 175, 175, 374, 376, 376, 388, 388, 534, 545], "ζ = 3/2": [43, 43, 66, 66, 120, 138, 175, 175, 375, 376, 376, 388, 388, 537, 546]}}, "density_of_states": {"bin_width_cm-1": 40, "percent_of_modes": [0, 2, 15, 12, 13, 5, 6, 5, 1, 8, 10, 8, 4, 9, 2]}, "mean_frequency_cm-1": 287, "mean_frequency_by_element_cm-1": {"Mg": 247, "In": 150, "N": 445}, "debye_temperature_of_the_mean_frequency_K": 551, "widest_gap_cm-1": 0, "zero_point_energy_meV_per_atom": 53.4, "vibrational_free_energy_meV_per_atom": {"50 K": 53, "100 K": 51, "200 K": 39, "298 K": 19, "600 K": -81, "1000 K": -272}, "vibrational_entropy_J_per_K_mol_atoms": {"50 K": 1.7, "100 K": 6.4, "200 K": 15.9, "298 K": 23.6, "600 K": 39.3, "1000 K": 51.6}, "isochoric_heat_capacity_J_per_K_mol_atoms": {"50 K": 4.0, "100 K": 10.0, "200 K": 17.4, "298 K": 20.7, "600 K": 23.7, "1000 K": 24.5}, "isochoric_specific_heat_at_298_K_J_per_g_K": 0.368, "mean_on_site_force_constant_N_per_m": {"Mg": 95, "In": 193, "N": 170}, "rms_displacement_along_one_axis_at_298_K_Å": {"Mg": 0.088, "In": 0.07, "N": 0.075}, "rms_displacement_along_one_axis_at_0_K_Å": {"Mg": 0.056, "In": 0.034, "N": 0.055}, "rms_displacement_by_axis_at_298_K_Å": {"Mg": {"c": 0.079, "perpendicular to c": 0.092}, "In": {"c": 0.068, "perpendicular to c": 0.071}, "N": {"c": 0.078, "perpendicular to c": 0.074}}}, "structure": {"cell": {"a": 3.305, "c": 23.084}, "sites": [["Mg", "3a", 0, 0, 0], ["In", "6c", 0, 0, 0.4391], ["N", "6c", 0, 0, 0.2769]], "relaxed_in": "r²SCAN", "starting_structure": "a calculated one from the Alexandria database"}, "ground_state": {"method": "r²SCAN", "program": "dft", "energy_above_hull_meV_per_atom": 12, "magnetic_order": "none"}, "notes_on_the_results": {"notes": ["The zone's boundary is listed only where a wave doubles the cell. The softest mode there has 82% of its kinetic energy on In, and moves the atoms mostly perpendicular to c.", "The spectrum has no gap wider than 6 cm⁻¹.", "The remaining notes are on the crystal's structure and ground state.", "At its size, the gap in r²SCAN is typically 20 to 40% too narrow, by our tests, and can be under half the real one."]}, "run_times": {"this_property": ["r²SCAN single point, 7 runs (5 atoms, 512 k-points): 8 to 22 s each on 4 vCPUs (AMD EPYC), summing to 2.2 min.", "r²SCAN single point, 34 runs: from 10 s (10 atoms, 256 k-points) to 46 s (20 atoms, 128 k-points) on 16 vCPUs, summing to 10 min.", "r²SCAN DFPT permittivity and Born charges with their ground state (5 atoms, 675 k-points, further k-points of its own for the field's response): 13 s on 16 vCPUs (AMD EPYC).", "phonopy, phonon spectrum and thermal properties from given force constants (5 atoms): 2 s on 4 vCPUs (Intel Xeon).", "phonopy, phonon density of states from given force constants (5 atoms): 2 s on 4 vCPUs (Intel Xeon).", "phonopy, phonon dispersion from given force constants (5 atoms): 1 s on 4 vCPUs (Intel Xeon).", "Together these used 3.0 vCPU-hours."]}}